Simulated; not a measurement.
{"formula": "Ti2Ni2CuAl5", "space_group": "P4/mbm", "property": "Bader charges", "method": {"name": "r²SCAN, with Bader's analysis of the density", "program": "our DFT code", "known_error": "In our tests on over 100 crystals, our DFT code's and VASP's mean charges of an element differed by 0.01 e in the median, and by about 0.3 e at most, in perchlorates, where our DFT code's match a calculation with all the electrons."}, "notes": ["Sites are numbered by element in the order of the structure's list, and are given only where an element's atoms differ by 0.05 e or more.", "A Bader charge is not an oxidation state: in a salt it's usually smaller, and in an alloy it also counts how the atoms share the space.", "Our own script averages the atoms' charges, and gives any maximum of the density on a bond between two like atoms of a non-metal or metalloid to those atoms.", "Electrons between the atoms, as in an electride, count as an atom's unless the density has a maximum there."], "values": {"mean_charges_e": {"Ti": 1.31, "Ni": -3.11, "Cu": -0.89, "Al": 0.9}, "charges_of_unlike_sites_e": {"Al1": 1.58, "Al2": 0.73}, "mean_basin_volumes_Å3": {"Ti": 11.3, "Ni": 23.2, "Cu": 17.4, "Al": 11.1}}, "structure": {"cell": {"a": 8.696, "c": 3.752}, "sites": [["Ti", "4g", 0.1819, 0.6819, 0], ["Ni", "4g", 0.3845, 0.8845, 0], ["Cu", "2a", 0, 0, 0], ["Al", "2c", 0, 0.5, 0.5], ["Al", "8j", 0.0617, 0.207, 0.5]], "relaxed_in": "r²SCAN", "starting_structure": "a calculated one from the Alexandria database"}, "ground_state": {"method": "r²SCAN", "program": "our DFT code", "energy_above_hull_meV_per_atom": 98, "magnetic_order": "none"}, "run_times": {"this_property": ["Our DFT code, r²SCAN single point with Bader charges (20 atoms, 288 k-points): 2.3 min on 4 vCPUs (Intel Xeon)."]}}